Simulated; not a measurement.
{"formula": "SrAgAsO4", "space_group": "Imma", "property": "electric field gradients and quadrupole couplings", "method": {"name": "r²SCAN", "program": "dft", "known_error": "In our tests on 74 crystals, 83 quadrupole couplings of various elements lay typically 10% from the measured ones, and within 25% four times in five, though small ones can be far off."}, "notes": ["The gradients are for atoms at rest. Vzz is the tensor's principal value of largest size. A coupling is the size of eQVzz/h, for the isotope's tabulated quadrupole moment Q (Stone, IAEA, INDC(NDS)-0833, 2021). A site's number counts its element's sites in the structure's order.", "The remaining notes are on the crystal's structure and ground state.", "r²SCAN puts Cu's and Ag's filled d levels too high, so such a compound's gap is typically 0.8 to 1.5 eV too narrow, and can close."], "values": {"sites": {"Ag": {"Vzz_1e21_V_per_m2": -18.9, "asymmetry": 0.64}, "Sr": {"Vzz_1e21_V_per_m2": -8.6, "asymmetry": 0.37, "isotope": "87Sr", "quadrupole_coupling_size_MHz": 63.4, "highest_NQR_line_MHz": 10.4}, "As": {"Vzz_1e21_V_per_m2": -9.13, "asymmetry": 0.68, "Vzz_axis": "along b", "isotope": "75As", "quadrupole_coupling_size_MHz": 68.7, "highest_NQR_line_MHz": 36.9}, "O1": {"Vzz_1e21_V_per_m2": 14.4, "asymmetry": 0.06, "isotope": "17O", "quadrupole_coupling_size_MHz": 8.89, "highest_NQR_line_MHz": 2.67}, "O2": {"Vzz_1e21_V_per_m2": 12.6, "asymmetry": 0.43, "isotope": "17O", "quadrupole_coupling_size_MHz": 7.82, "highest_NQR_line_MHz": 2.27}}}, "structure": {"cell": {"a": 5.99, "b": 7.963, "c": 8.623}, "sites": [["Ag", "4c", 0.25, 0.25, 0.25], ["Sr", "4a", 0, 0, 0], ["As", "4e", 0, 0.25, 0.6116], ["O", "8h", 0, 0.0706, 0.7119], ["O", "8i", 0.2351, 0.25, 0.494]], "relaxed_in": "r²SCAN", "starting_structure": "a calculated one from the Alexandria database"}, "ground_state": {"method": "r²SCAN", "program": "dft", "energy_above_hull_meV_per_atom": 90, "magnetic_order": "none"}, "notes_on_the_results": {"notes": ["By Löwdin's projections, As's p orbital along the axis of Vzz holds 0.66 electrons, and the two across it 0.67 each on average. These counts move charge from anions to cations, so they compare only between sites with like neighbours, and to about 0.03 electron. In our tests an imbalance of under 0.2 electron followed the gradient poorly."]}, "run_times": {"this_property": ["r²SCAN single point with electric field gradients (14 atoms, 256 k-points): 21 s on 4 vCPUs (AMD EPYC).", "r²SCAN single point (14 atoms, 256 k-points): 28 s on 4 vCPUs (AMD EPYC).", "Together these used 3.3 vCPU-minutes."]}}